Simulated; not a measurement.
{"formula": "SrTeSe2", "space_group": "Pm", "property": "plasma frequency and Fermi velocity", "method": {"name": "r²SCAN+rVV10", "program": "The DFT code and BoltzTraP2 26.3.1", "known_error": "In our tests on 28 metals, its plasma frequencies missed the measured ones by 13% in the median and were mostly too high, most of all in the magnets Fe and FeSn, at 1.7 and 2.6 times the measured."}, "notes": ["BoltzTraP2 interpolated the bands from 3540 irreducible k-points. The sums over the Fermi surface are at 300 K, without spin–orbit coupling. The plasma frequency is Drude's, unscreened. All electrons are taken to have one mean free path λ, which isn't calculated. Correlations that make electrons heavier are left out."], "values": {"plasma_frequency_eV": 5.13, "rms_fermi_velocity_1e5_m_per_s": 12.3, "resistivity_times_mean_free_path_1e-16_ohm_m2": 23.1, "lowest_plasma_frequency_eV": 0.35, "highest_plasma_frequency_eV": 6.69, "resistivity_times_mean_free_path_along_best_axis_1e-16_ohm_m2": 14.1, "resistivity_times_mean_free_path_along_worst_axis_1e-16_ohm_m2": null}, "structure": {"cell": {"a": 4.194, "b": 5.003, "c": 5.807, "beta": 106.06}, "sites": [["Sr", "1a", 0, 0, 0], ["Te", "1b", 0.4543, 0.5, 0.4323], ["Se", "1a", 0.6904, 0, 0.4419], ["Se", "1b", 0.4678, 0.5, 0.9194]], "relaxed_in": "r²SCAN+rVV10", "starting_structure": "a calculated one from the Alexandria database"}, "ground_state": {"method": "r²SCAN+rVV10", "program": "dft", "energy_above_hull_meV_per_atom": 94, "magnetic_order": "none"}, "notes_on_the_results": {"notes": ["The plasma frequency is 6.69 eV along c, 5.83 along b and 0.35 normal to the bc plane, with a root mean square of 5.13. On their own k-mesh, these sums have 0.20 states per eV and atom at the Fermi level.", "The resistivity times λ is 14.1 × 10⁻¹⁶ Ω m² along c, 17.1 along b and 4400 normal to the bc plane, with a harmonic mean of 23.1. A product of over 999 isn't given as a value, since it is only rough, and the k-mesh's noise can make it far too low."]}, "run_times": {"this_property": ["r²SCAN+rVV10 single point with band energies (4 atoms, 384 k-points, bands at 192 k-points): 46 s on 4 vCPUs (Intel Xeon).", "r²SCAN+rVV10 single point with band energies, 6 runs (4 atoms, 384 k-points): from 13 s (bands at 490 k-points) to 61 s (bands at 3,540 k-points) on 16 vCPUs (Intel Xeon), summing to 2.7 min.", "BoltzTraP2, band interpolation and Boltzmann transport, 3 runs (4 atoms, 2 bands): from 4 s (192 irreducible k-points) to 8 s (1,293 irreducible k-points) on 4 vCPUs (AMD EPYC), summing to 17 s.", "BoltzTraP2, band interpolation and Boltzmann transport (4 atoms, 2 bands, 3,540 irreducible k-points): 23 s on 32 vCPUs (AMD EPYC).", "Together these used 60 vCPU-minutes."]}}